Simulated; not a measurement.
{"material": "Ag(111) on TiSi₂(010) (C49 structure)", "family": "metal films on silicides and a germanide", "design": {"metal": "Ag(111)", "substrate": "C49-TiSi2(010)"}, "interface": "Ag(111) on TiSi₂(010) (C49 structure)", "metal_structure": "fcc", "model": "A clean film on a clean face, at 0 K. It is strained to a common cell with at least six of its atoms to a layer, and never to a smaller one or a multiple of that, even where the two lattices match, so it usually meets the face at many different sites. The work of adhesion is the work to part them, or twice the metal's surface energy if that is less. The contact angle follows from it by the Young–Dupré equation.", "method": "r²SCAN+rVV10 with PAW at 450 eV, in the DFT code. The learned potential PET-MAD searched for the face's reconstruction and the film's placing, and DFT relaxed the lowest that it found, with the ceramic's lower half held and the film's outer layers rigid. There is no dipole correction. Each material's crystal and surface energy, and an insulator's band edges, were calculated once beforehand, and aren't among this design's timed runs.", "check_against_measurements": {"summary": "No measurement of wetting was found for these crystals, so the values are unchecked. On insulating oxides and halides, the same method's changes were 0.73 J/m² off, against 0.84 for predicting none.", "properties": {}}, "work_of_adhesion_J_per_m2": 2.29, "work_to_part_J_per_m2": 2.29, "work_to_part_before_sides_relax_J_per_m2": 2.36, "work_to_part_by_PET_MAD_J_per_m2": 1.87, "given_back_as_sides_relax_J_per_m2": {"film": 0.02, "ceramic": 0.04}, "contact_angle_degrees": 32, "metal_surface_energy_J_per_m2": 1.24, "ceramic_surface_energy_mean_of_both_faces_J_per_m2": 2.02, "first_layer_above_highest_ceramic_atom_angstrom": 2.1, "first_layer_to_nearest_ceramic_atom": {"Ag–Si": {"least_angstrom": 2.56, "mean_angstrom": 2.59, "film_atoms": 9, "film_atoms_near_the_least": 9, "near_means_within_angstrom": 0.35}, "Ag–Ti": {"least_angstrom": 3.1, "mean_angstrom": 3.12, "film_atoms": 9, "film_atoms_near_the_least": 9, "near_means_within_angstrom": 0.35}}, "in_the_top_angstrom_of_a_cell_of_the_bare_face": "1 Si and 1 Ti", "area_angstrom2": 62.7, "film_principal_strains": [0.0044, -0.0352], "angle_as_laid_between_film_shortest_in_plane_bond_and_face_shortest_repeat_degrees": 16.1, "k_mesh": [5, 2, 1], "crystals": ["TiSi₂ is indexed in Cmcm, with a = 3.521 Å, b = 13.469 Å, c = 3.562 Å, as DFT relaxed it. It started from the Materials Project's entry mp-1077503, which PET-MAD relaxed first."], "structure_relaxed_by_PET_MAD": {"cell_angstrom": [[3.521, 3.562, 0.0], [-10.564, 7.125, 0.0], [0.0, 0.0, 32.174]], "elements": ["Si", "Si", "Si", "Si", "Si", "Ti", "Ti", "Ti", "Ti", "Ti", "Si", "Si", "Si", "Si", "Si", "Si", "Si", "Si", "Si", "Si", "Ti", "Ti", "Ti", "Ti", "Ti", "Si", "Si", "Si", "Si", "Si", "Si", "Si", "Si", "Si", "Si", "Ti", "Ti", "Ti", "Ti", "Ti", "Si", "Si", "Si", "Si", "Si", "Si", "Si", "Si", "Si", "Si", "Ti", "Ti", "Ti", "Ti", "Ti", "Si", "Si", "Si", "Si", "Si", "Ag", "Ag", "Ag", "Ag", "Ag", "Ag", "Ag", "Ag", "Ag", "Ag", "Ag", "Ag", "Ag", "Ag", "Ag", "Ag", "Ag", "Ag", "Ag", "Ag", "Ag", "Ag", "Ag", "Ag", "Ag", "Ag", "Ag", "Ag", "Ag", "Ag", "Ag", "Ag", "Ag", "Ag", "Ag", "Ag"], "positions_angstrom": [[-7.048, 8.01, 5.5], [-3.527, 4.448, 5.5], [-3.527, 8.01, 5.5], [-0.005, 0.886, 5.5], [-0.005, 4.448, 5.5], [-8.808, 6.23, 5.985], [-1.765, 6.23, 5.985], [-5.286, 6.23, 5.985], [1.756, 2.667, 5.985], [-1.765, 2.667, 5.985], [-5.285, 8.013, 7.952], [-1.764, 4.451, 7.952], [-5.285, 4.451, 7.952], [-8.806, 8.013, 7.952], [1.758, 4.451, 7.952], [-7.046, 9.795, 7.958], [-3.524, 6.232, 7.958], [-7.046, 6.232, 7.958], [-0.003, 2.67, 7.958], [-3.524, 2.67, 7.958], [-7.044, 8.015, 9.954], [-3.522, 4.452, 9.954], [-3.522, 8.015, 9.954], [-0.001, 0.89, 9.954], [-0.001, 4.452, 9.954], [-8.804, 6.234, 10.545], [-1.761, 6.234, 10.545], [-5.282, 6.234, 10.545], [1.761, 2.672, 10.545], [-1.761, 2.672, 10.545], [-5.281, 8.016, 12.132], [-1.758, 4.452, 12.132], [-5.28, 4.452, 12.132], [-8.802, 8.015, 12.133], [1.764, 4.452, 12.133], [-7.041, 9.797, 12.739], [-3.518, 6.234, 12.732], [-7.04, 6.236, 12.734], [0.004, 2.671, 12.739], [-3.518, 2.67, 12.735], [-7.04, 8.017, 14.73], [-3.52, 4.454, 14.717], [-3.515, 8.02, 14.719], [0.004, 0.894, 14.73], [0.005, 4.458, 14.729], [-8.801, 6.236, 14.746], [-1.762, 6.235, 14.741], [-5.276, 6.241, 14.743], [1.763, 2.676, 14.754], [-1.758, 2.676, 14.746], [-5.266, 8.02, 16.715], [-1.766, 4.449, 16.712], [-5.278, 4.453, 16.704], [-8.805, 8.004, 16.725], [1.771, 4.467, 16.722], [-7.037, 9.794, 17.373], [-3.516, 6.234, 17.367], [-7.026, 6.232, 17.348], [0.005, 2.678, 17.358], [-3.527, 2.676, 17.354], [-0.379, 8.354, 19.474], [-1.238, 5.66, 19.526], [-5.818, 6.824, 19.534], [-3.154, 7.692, 19.475], [-7.836, 8.783, 19.574], [-5.128, 9.624, 19.421], [-9.78, 10.83, 19.565], [-7.045, 11.587, 19.406], [-8.965, 13.55, 19.432], [-2.799, 6.027, 21.899], [-0.039, 6.805, 21.893], [-4.743, 8.014, 21.902], [-1.994, 8.781, 21.908], [-6.691, 9.993, 21.892], [-3.957, 10.758, 21.914], [-8.64, 11.967, 21.902], [-9.44, 9.185, 21.918], [-11.404, 11.17, 21.914], [-1.647, 7.19, 24.321], [-2.43, 4.42, 24.321], [-3.604, 9.17, 24.321], [-4.386, 6.399, 24.321], [-5.56, 11.149, 24.321], [-6.342, 8.378, 24.321], [-7.516, 13.128, 24.321], [-8.299, 10.357, 24.321], [-10.255, 12.336, 24.321], [-0.473, 8.378, 26.674], [-1.256, 5.607, 26.674], [-5.951, 6.795, 26.674], [-3.212, 7.586, 26.674], [-7.908, 8.774, 26.674], [-5.169, 9.565, 26.674], [-9.864, 10.753, 26.674], [-7.125, 11.544, 26.674], [-9.081, 13.524, 26.674]]}, "structure_relaxed_by_DFT": {"cell_angstrom": [[3.521, 3.562, 0.0], [-10.564, 7.125, 0.0], [0.0, 0.0, 32.174]], "elements": ["Si", "Si", "Si", "Si", "Si", "Ti", "Ti", "Ti", "Ti", "Ti", "Si", "Si", "Si", "Si", "Si", "Si", "Si", "Si", "Si", "Si", "Ti", "Ti", "Ti", "Ti", "Ti", "Si", "Si", "Si", "Si", "Si", "Si", "Si", "Si", "Si", "Si", "Ti", "Ti", "Ti", "Ti", "Ti", "Si", "Si", "Si", "Si", "Si", "Si", "Si", "Si", "Si", "Si", "Ti", "Ti", "Ti", "Ti", "Ti", "Si", "Si", "Si", "Si", "Si", "Ag", "Ag", "Ag", "Ag", "Ag", "Ag", "Ag", "Ag", "Ag", "Ag", "Ag", "Ag", "Ag", "Ag", "Ag", "Ag", "Ag", "Ag", "Ag", "Ag", "Ag", "Ag", "Ag", "Ag", "Ag", "Ag", "Ag", "Ag", "Ag", "Ag", "Ag", "Ag", "Ag", "Ag", "Ag", "Ag"], "positions_angstrom": [[-7.048, 8.01, 5.5], [-3.527, 4.448, 5.5], [-3.527, 8.01, 5.5], [-0.005, 0.886, 5.5], [-0.005, 4.448, 5.5], [-8.808, 6.23, 5.985], [-1.765, 6.23, 5.985], [-5.286, 6.23, 5.985], [1.756, 2.667, 5.985], [-1.765, 2.667, 5.985], [-5.285, 8.013, 7.952], [-1.764, 4.451, 7.952], [-5.285, 4.451, 7.952], [-8.806, 8.013, 7.952], [1.758, 4.451, 7.952], [-7.046, 9.795, 7.958], [-3.524, 6.232, 7.958], [-7.046, 6.232, 7.958], [-0.003, 2.67, 7.958], [-3.524, 2.67, 7.958], [-7.044, 8.015, 9.954], [-3.522, 4.452, 9.954], [-3.522, 8.015, 9.954], [-0.001, 0.89, 9.954], [-0.001, 4.452, 9.954], [-8.804, 6.234, 10.545], [-1.761, 6.234, 10.545], [-5.282, 6.234, 10.545], [1.761, 2.672, 10.545], [-1.761, 2.672, 10.545], [-5.284, 8.016, 12.139], [-1.76, 4.453, 12.138], [-5.283, 4.453, 12.138], [-8.804, 8.016, 12.14], [1.759, 4.452, 12.14], [-7.043, 9.799, 12.718], [-3.522, 6.234, 12.71], [-7.046, 6.235, 12.713], [-0.001, 2.67, 12.718], [-3.52, 2.672, 12.714], [-7.044, 8.014, 14.736], [-3.522, 4.452, 14.728], [-3.522, 8.019, 14.728], [-0.0, 0.892, 14.744], [0.0, 4.456, 14.737], [-8.805, 6.235, 14.749], [-1.764, 6.235, 14.739], [-5.279, 6.236, 14.738], [1.76, 2.673, 14.75], [-1.76, 2.673, 14.749], [-5.277, 8.013, 16.695], [-1.766, 4.458, 16.697], [-5.282, 4.456, 16.685], [-8.8, 8.014, 16.708], [1.756, 4.457, 16.706], [-7.029, 9.806, 17.347], [-3.521, 6.237, 17.318], [-7.04, 6.222, 17.313], [-0.015, 2.665, 17.35], [-3.524, 2.688, 17.309], [-0.354, 8.35, 19.429], [-1.216, 5.662, 19.496], [-5.815, 6.802, 19.496], [-3.154, 7.675, 19.432], [-7.821, 8.774, 19.546], [-5.12, 9.619, 19.38], [-9.773, 10.813, 19.549], [-7.036, 11.577, 19.366], [-8.956, 13.534, 19.379], [-2.784, 6.024, 21.846], [-0.02, 6.806, 21.841], [-4.727, 8.008, 21.836], [-1.982, 8.776, 21.846], [-6.674, 9.99, 21.839], [-3.938, 10.753, 21.862], [-8.624, 11.968, 21.841], [-9.426, 9.181, 21.868], [-11.388, 11.165, 21.859], [-1.662, 7.196, 24.227], [-2.444, 4.425, 24.227], [-3.618, 9.175, 24.227], [-4.4, 6.404, 24.227], [-5.574, 11.154, 24.227], [-6.357, 8.383, 24.227], [-7.531, 13.133, 24.227], [-8.313, 10.362, 24.227], [-10.27, 12.341, 24.227], [-0.488, 8.383, 26.58], [-1.27, 5.612, 26.58], [-5.966, 6.8, 26.58], [-3.227, 7.592, 26.58], [-7.922, 8.779, 26.58], [-5.183, 9.571, 26.58], [-9.878, 10.758, 26.58], [-7.139, 11.55, 26.58], [-9.096, 13.529, 26.58]]}, "run_times": ["search of a film's placings with PET-MAD (96 atoms): 75 s on 16 vCPUs (AMD EPYC).", "r²SCAN+rVV10 relaxation of a slab, 5 runs (36 to 96 atoms): 49 to 128 s each on 16 vCPUs (AMD EPYC, Intel Xeon)."]}